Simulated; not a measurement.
{"formula": "MgCd3S4", "space_group": "P-43m", "property": "electronic permittivity and Born charges", "method": {"name": "HSE06 perturbation theory, with the ions held, on the structure from r²SCAN+rVV10", "program": "dft", "known_error": "In our tests of HSE06 on 19 crystals without moments, the electronic permittivity was typically 2% from the measured one, and at worst 35% too low."}, "notes": ["The indices and the reflectance, at normal incidence, hold well below the gap and above the vibrations, and the polarisability is by Clausius and Mossotti's relation.", "Tensors have x along a and y in the plane of a and b, and a Born tensor is that of the atom at its site's listed position, with a row for each direction of the field.", "The structure's stability wasn't tested in HSE06.", "The remaining notes are on the crystal's structure and ground state.", "The gap in r²SCAN+rVV10 is typically 20 to 30% too narrow, by our tests."], "structure": {"cell": {"a": 5.798}, "sites": [["Mg", "1a", 0, 0, 0], ["Cd", "3c", 0, 0.5, 0.5], ["S", "4e", 0.2435, 0.2435, 0.2435]], "relaxed_in": "r²SCAN+rVV10", "starting_structure": "a calculated one from the Alexandria database"}, "values": {"electronic_permittivity": 4.74, "refractive_index": 2.18, "principal_refractive_indices": [2.177, 2.177, 2.177], "birefringence": 0.0, "reflectance_below_the_gap": 0.137, "electronic_polarisability_Å3_per_formula_unit": 25.8, "electronic_permittivity_tensor": [[4.74, 0, 0], [0, 4.74, 0], [0, 0, 4.74]], "born_charges_e": [{"site": "Mg", "mean": 1.9}, {"site": "Cd", "mean": 2.14, "tensor": [[2.22, 0, 0], [0, 2.11, 0], [0, 0, 2.11]]}, {"site": "S", "mean": -2.08, "tensor": [[-2.08, 0.06, 0.06], [0.06, -2.08, 0.06], [0.06, 0.06, -2.08]]}]}, "ground_state": {"method": "r²SCAN+rVV10", "program": "dft", "energy_above_hull_meV_per_atom": 17, "magnetic_order": "none"}, "run_times": {"this_property": ["HSE06 single point (8 atoms, 3×3×3 k-mesh): 12 s on 16 vCPUs (Intel Xeon).", "HSE06 DFPT permittivity and Born charges with their ground state (8 atoms, 3×3×3 k-mesh, 4×4×4 k-mesh for the field's response in a reduced basis, 2×2×2 k-mesh for the exact exchange in that response): 4.6 min on 16 vCPUs (AMD EPYC).", "Together these used 77 vCPU-minutes."]}}